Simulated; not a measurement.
{"formula": "C3H6N10O", "space_group": "P2_1/c", "property": "electric field gradients and quadrupole couplings", "method": {"name": "r²SCAN+rVV10", "program": "dft", "known_error": "In our tests on 74 crystals, 83 quadrupole couplings of various elements lay typically 10% from the measured ones, and within 25% four times in five, though small ones can be far off."}, "notes": ["The gradients are for atoms at rest. Vzz is the tensor's principal value of largest size. A coupling is the size of eQVzz/h, for the isotope's tabulated quadrupole moment Q (Stone, IAEA, INDC(NDS)-0833, 2021). A site's number counts its element's sites in the structure's order.", "Our tests had no ²H, and no ¹⁴N in a molecule. Where water or a CH₃, NH₃ or NH₄ group turns, a measured coupling is an average, and can be far smaller."], "caution": "Some of these results are doubtful; see the notes after them.", "structure": {"cell": {"a": 3.745, "b": 6.082, "c": 33.763, "beta": 94.14}, "sites": [["C", "4e", 0.0204, 0.1889, 0.4159], ["C", "4e", 0.0436, 0.2022, 0.8549], ["C", "4e", 0.3504, 0.0233, 0.0627], ["H", "4e", 0.3095, 0.2036, 0.1862], ["H", "4e", 0.3255, 0.106, 0.7227], ["H", "4e", 0.3188, 0.7624, 0.7847], ["H", "4e", 0.3729, 0.6917, 0.9334], ["H", "4e", 0.3984, 0.6778, 0.4809], ["H", "4e", 0.4367, 0.5668, 0.8187], ["O", "4e", 0.0941, 0.016, 0.7624], ["N", "4e", 0.0008, 0.5659, 0.677], ["N", "4e", 0.0604, 0.6931, 0.0461], ["N", "4e", 0.0855, 0.6472, 0.6101], ["N", "4e", 0.1211, 0.1498, 0.7913], ["N", "4e", 0.207, 0.038, 0.3977], ["N", "4e", 0.2209, 0.1046, 0.36], ["N", "4e", 0.2439, 0.6422, 0.5351], ["N", "4e", 0.283, 0.0282, 0.1008], ["N", "4e", 0.4605, 0.6842, 0.452], ["N", "4e", 0.4696, 0.1797, 0.7009]], "relaxed_in": "r²SCAN+rVV10", "starting_structure": "a measured one from the Crystallography Open Database"}, "values": {"sites": {"C1": {"Vzz_1e21_V_per_m2": 1.55, "asymmetry": 0.75}, "C2": {"Vzz_1e21_V_per_m2": -1.21, "asymmetry": 0.62}, "C3": {"Vzz_1e21_V_per_m2": 2.01, "asymmetry": 0.59}, "H1": {"Vzz_1e21_V_per_m2": 2.76, "asymmetry": 0.02, "isotope": "2H", "quadrupole_coupling_size_MHz": 0.19, "highest_NQR_line_MHz": 0.144}, "H2": {"Vzz_1e21_V_per_m2": 2.32, "asymmetry": 0.01, "isotope": "2H", "quadrupole_coupling_size_MHz": 0.16, "highest_NQR_line_MHz": 0.121}, "H3": {"Vzz_1e21_V_per_m2": 2.85, "asymmetry": 0.01, "isotope": "2H", "quadrupole_coupling_size_MHz": 0.197, "highest_NQR_line_MHz": 0.148}, "H4": {"Vzz_1e21_V_per_m2": 3.01, "asymmetry": 0.18, "isotope": "2H", "quadrupole_coupling_size_MHz": 0.208, "highest_NQR_line_MHz": 0.166}, "H5": {"Vzz_1e21_V_per_m2": 3.06, "asymmetry": 0.19, "isotope": "2H", "quadrupole_coupling_size_MHz": 0.212, "highest_NQR_line_MHz": 0.169}, "H6": {"Vzz_1e21_V_per_m2": 2.69, "asymmetry": 0.02, "isotope": "2H", "quadrupole_coupling_size_MHz": 0.186, "highest_NQR_line_MHz": 0.14}, "O": {"Vzz_1e21_V_per_m2": -19.4, "asymmetry": 0.74, "isotope": "17O", "quadrupole_coupling_size_MHz": 12.0, "highest_NQR_line_MHz": 3.32}, "N1": {"Vzz_1e21_V_per_m2": -6.44, "asymmetry": 0.87, "Vzz_axis": "at 57° to its shortest bond (to N)", "isotope": "14N", "quadrupole_coupling_size_MHz": 3.18, "highest_NQR_line_MHz": 3.08}, "N2": {"Vzz_1e21_V_per_m2": -12.0, "asymmetry": 0.28, "Vzz_axis": "at 66° to its shortest bond (to N)", "isotope": "14N", "quadrupole_coupling_size_MHz": 5.93, "highest_NQR_line_MHz": 4.86}, "N3": {"Vzz_1e21_V_per_m2": -4.97, "asymmetry": 0.85, "Vzz_axis": "at 90° to its shortest bond (to N)", "isotope": "14N", "quadrupole_coupling_size_MHz": 2.46, "highest_NQR_line_MHz": 2.37}, "N4": {"Vzz_1e21_V_per_m2": -11.7, "asymmetry": 0.25, "Vzz_axis": "at 60° to its shortest bond (to O)", "isotope": "14N", "quadrupole_coupling_size_MHz": 5.78, "highest_NQR_line_MHz": 4.7}, "N5": {"Vzz_1e21_V_per_m2": -8.23, "asymmetry": 0.49, "Vzz_axis": "at 42° to its shortest bond (to C)", "isotope": "14N", "quadrupole_coupling_size_MHz": 4.07, "highest_NQR_line_MHz": 3.55}, "N6": {"Vzz_1e21_V_per_m2": -8.51, "asymmetry": 0.55, "Vzz_axis": "at 64° to its shortest bond (to N)", "isotope": "14N", "quadrupole_coupling_size_MHz": 4.21, "highest_NQR_line_MHz": 3.73}, "N7": {"Vzz_1e21_V_per_m2": -9.29, "asymmetry": 0.21, "Vzz_axis": "at 64° to its shortest bond (to N)", "isotope": "14N", "quadrupole_coupling_size_MHz": 4.59, "highest_NQR_line_MHz": 3.68}, "N8": {"Vzz_1e21_V_per_m2": 9.46, "asymmetry": 0.55, "Vzz_axis": "at 51° to its shortest bond (to C)", "isotope": "14N", "quadrupole_coupling_size_MHz": 4.68, "highest_NQR_line_MHz": 4.15}, "N9": {"Vzz_1e21_V_per_m2": -6.6, "asymmetry": 0.5, "Vzz_axis": "at 89° to the line to its nearest atom, an H", "isotope": "14N", "quadrupole_coupling_size_MHz": 3.26, "highest_NQR_line_MHz": 2.86}, "N10": {"Vzz_1e21_V_per_m2": -0.63, "asymmetry": 0.48, "Vzz_axis": "towards a neighbouring H", "isotope": "14N", "quadrupole_coupling_size_MHz": 0.309, "highest_NQR_line_MHz": 0.269}}}, "ground_state": {"method": "r²SCAN+rVV10", "program": "dft", "energy_above_hull_meV_per_atom": 357, "magnetic_order": "none"}, "notes_on_the_results": {"notes": ["By Löwdin's projections, N2's p orbital along the axis of Vzz holds 1.59 electrons, and the two across it 1.03 each on average; N4's p orbital along the axis of Vzz holds 1.45 electrons, and the two across it 0.96 each on average; N8's p orbital along the axis of Vzz holds 0.97 electrons, and the two across it 1.43 each on average. These counts move charge from anions to cations, so they compare only between sites with like neighbours, and to about 0.03 electron. In our tests such counts followed large changes of a gradient, but not always those of about 10%.", "Where the asymmetry is near 1, Vzz's sign and axis say little.", "The remaining notes are on the crystal's structure and ground state.", "Its volume ends 5% smaller than in the measured structure from which it began. The calculation leaves out thermal and zero-point expansion.", "In our tests on crystals of molecules, so narrow a gap in r²SCAN+rVV10 was typically 25 to 40% narrower than HSE06's, which may itself be too narrow."]}, "run_times": {"this_property": ["r²SCAN+rVV10 single point with electric field gradients (80 atoms, 54 k-points): 39 s on 16 vCPUs (Intel Xeon).", "r²SCAN+rVV10 single point (80 atoms, 54 k-points): 76 s on 16 vCPUs (Intel Xeon).", "Together these used 31 vCPU-minutes."]}}